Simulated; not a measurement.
{"fragment": "cyclo[C(O)CCHCH2CCHCHCH2]", "formula": "C8H7O", "face": "Rh(211)", "about": "Part of a network of reactions for the thermal atomic layer deposition of Rh on itself. The slab was cut from the crystal at rev-vdW-DF2's lattice (a = 3.811 Å), and is 8.4 Å thick, with its lowest 50% of atoms held. It has (111) terraces three atoms wide, between (100) steps. In rev-vdW-DF2's tests of this slab with Cl, CO and an adatom, a finer k-mesh than the energies' moved an energy of adsorption by up to 0.02 eV (1.3%), a wider cell (where the site was the same) by 0.006 eV (0.4%), and more held layers by 0.03 eV (1.7%), where the percentages are of those energies' mean size. The clean slab has no moment in rev-vdW-DF2, but r²SCAN+rVV10 has a magnetic state that is 2 meV an atom lower, which isn't used.", "method": "Plane-wave PAW DFT. rev-vdW-DF2 made the structures and vibrations, from starts that learned potentials proposed, and r²SCAN+rVV10, optB88-vdW and RPBE are single points on those structures. optB88-vdW is close kin to rev-vdW-DF2, so their agreement shows little, and RPBE has no dispersion, so it binds large fragments too weakly. A star marks what is adsorbed. Each fragment is alone in its cell on a clean face, where a film that grows is crowded and rough. Energies are electronic, with no zero-point energy unless they say so. The slab is Rh72, with its lowest 36 atoms held, in a cell of 1.07 nm² by 25 Å, with a dipole correction. Its k-mesh is 2×2 shifted for structures and 3×3 for energies, which are extrapolated from a Gaussian smearing of 0.2 eV. Each energy had a search for lower electronic states. rev-vdW-DF2's also tested for a magnet, and the other methods have spin only where it found one. Free molecules and solids were relaxed in rev-vdW-DF2 too, in cells and meshes of their own, and each method has one cutoff for them and the slab. Atoms count as bonded within 1.22 times the sum of their covalent radii plus 0.1 Å, and hollows of different stacking aren't told apart. Wavenumbers are with the slab held still, so by the reduced mass the stretch of a bond to one of its atoms is too low, by up to about half where that atom is much the lighter.", "search": "The learned potential PET-MAD relaxed 112 starts, which were made by docking it at random sites. It then tried 96 changes to the lowest. Another learned potential relaxed 144 more starts. DFT relaxed 4 of the proposed structures.", "known_errors": ["Against 9 binding energies of H, O and small molecules on Ru, Rh and Ir, derived from measurements, the mean absolute error was 0.33 eV (29% of the mean size) in rev-vdW-DF2, 0.49 (43%) in r²SCAN+rVV10, 0.33 (29%) in optB88-vdW and 0.29 (25%) in RPBE. In rev-vdW-DF2, all of them were too strong. RPBE's error is mostly that of NH₃ and two alkanes, which it binds too weakly or not at all. In rev-vdW-DF2, 7 differences between them of over 0.2 eV (0.61 on average) were 25% off, and 100% had the right sign. So rev-vdW-DF2 missed our pass mark (0.2 eV and 25%, with differences under 50% off and 85% right in sign). Trends between faces are barely tested. No measured case had a halogen, a precursor or a large ligand, or was on Mo or a compound.", "A random 75 early fragments were searched again, about three times as hard and from another seed. In rev-vdW-DF2 that found a state over 0.1 eV lower (3% of a mean formation energy) in 6 of them, by at most 0.8 eV. The larger ones among them had had about 50 to 65 starts on PET-MAD, where later ones have 112."], "first_starts_that_became_something_else_on_PET-MAD": {"cyclo[C(O)CCHCH2CCCHCH2]* + H*": 6, "cyclo[C(O)CCCH2CCHCHCH2]* + H*": 4, "[O][C]1[CH2][CH][CH][C]2[CH2][CH][C]12*": 4, "[O][C]1[C][CH][CH2][C]2[CH][CH]2[CH2]1*": 3, "others": 5}, "formation_energy_eV": {"reaction": "H2O(g) + 8 CH4(g) → cyclo[C(O)CCHCH2CCHCHCH2]* + 13.5 H2(g)", "rev-vdW-DF2": 7.86, "r²SCAN+rVV10": 8.64, "optB88-vdW": 7.94, "RPBE": 11.38, "range": "3.52 eV, 39% of their mean size (0.78 eV without RPBE)", "signs": "agree"}, "in_rev-vdW-DF2": {"bonded": "O to 2 Rh; C to 1 Rh (×4); C to 2 Rh (×2)", "bonds_to_the_slab_Å": {"O1–Rh(s)": [2.09, 2.18], "C2–Rh(s)": [2.44], "C3–Rh(s)": [2.09, 2.13], "C4–Rh(s)": [2.12], "C9–Rh(s)": [1.97, 2.19], "C10–Rh(s)": [2.15], "C12–Rh(s)": [2.26]}, "own_bonds_Å": {"O1–C2": 1.34, "C2–C3": 1.44, "C3–C4": 1.47, "C4–C6": 1.54, "C6–C9": 1.52, "C9–C10": 1.45, "C10–C12": 1.41, "C2–C14": 1.52, "C12–C14": 1.52}, "bader_charge_e": -0.76, "bader_charges_e": {"O1": -1.01, "C2": 0.55, "C3": -0.19, "C4": -0.08, "C6": 0.04, "C9": -0.2, "C10": -0.07, "C12": -0.08, "C14": 0.06}, "work_function_eV": {"clean": 5.15, "with_it": 4.23}, "d_band_centre_of_the_bonded_atoms_when_clean_eV": -1.75, "largest_move_of_a_slab_atom_Å": 0.3, "wavenumbers_cm-1": "137 143 179 202 240 250 280 304 351 377 408 434 486 507 523 581 657 667 771 800 812 842 882 885 908 952 976 1066 1123 1125 1149 1176 1193 1212 1250 1267 1307 1351 1393 1402 1422 2873 2894 2924 2956 3006 3035 3067", "poses_and_their_eV_above_it_on_the_structures_mesh": [["O to 2 Rh; C to 1 Rh (×4); C to 2 Rh (×2)", 0.0], ["O to 2 Rh; C to 1 Rh (×4); C to 2 Rh; C to 3 Rh", 0.19], ["O to 1 Rh; C to 1 Rh (×4); C to 2 Rh (×2)", 0.39], ["O to 1 Rh; C to 1 Rh (×3); C to 3 Rh; C to 2 Rh (×2)", 0.47]], "structure_Å": "O1 0.00 0.00 0.75; C2 -0.87 0.92 1.20; C3 -0.91 2.21 0.57; C4 -1.63 3.36 1.14; H5 -1.00 3.98 1.80; C6 -3.00 3.14 1.82; H7 -2.84 3.09 2.91; H8 -3.61 4.05 1.65; C9 -3.83 1.94 1.42; C10 -3.91 0.70 2.16; H11 -4.88 0.21 2.33; C12 -2.74 -0.03 2.48; H13 -2.86 -1.04 2.87; C14 -1.37 0.62 2.61; H15 -0.66 -0.08 3.08; H16 -1.40 1.54 3.22; Rh(s) 0.40 0.24 -1.38; Rh(s) -1.11 -1.62 0.03; Rh(s) -3.02 0.26 0.26; Rh(s) -1.73 1.96 -1.39; Rh(s) 0.69 2.81 -0.62; Rh(s) -1.44 4.51 -0.63; Rh(s) -5.23 1.97 0.03"}, "run_times": ["a search for a fragment's poses with the learned potential PET-MAD (88 atoms): 753 s on 16 vCPUs (AMD EPYC).", "relaxations with a learned potential, and not DFT (88 atoms): 34 s on one shared H100.", "rev-vdW-DF2 relaxation of a slab, 5 runs (72 to 88 atoms): 34 to 355 s each on 16 vCPUs (AMD EPYC, Intel Xeon).", "rev-vdW-DF2 single point on a slab, with a search for lower electronic states, 3 runs (72 to 88 atoms): 25 to 986 s each on 16 vCPUs (AMD EPYC, Intel Xeon).", "r²SCAN+rVV10 single point on a slab, with a search for lower electronic states, 2 runs (72 to 88 atoms): 122 to 198 s each on 16 vCPUs (AMD EPYC).", "optB88-vdW single point on a slab, with a search for lower electronic states, 2 runs (72 to 88 atoms): 38 to 213 s each on 16 vCPUs (AMD EPYC, Intel Xeon).", "RPBE single point on a slab, with a search for lower electronic states, 2 runs (72 to 88 atoms): 29 to 38 s each on 16 vCPUs (AMD EPYC).", "rev-vdW-DF2 force constants of an adsorbate by finite differences in the DFT code, 3 runs (88 atoms): 467 to 1,227 s each on 16 vCPUs (AMD EPYC, Intel Xeon)."]}